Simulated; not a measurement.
{"material": "YNiAl", "space_group": "P-62m (189)", "method": "Plane-wave PAW DFT in our DFT code, on a perfect, fully ordered crystal, which may really be disordered, or stable only at another pressure or temperature. The main method, r²SCAN, relaxed it at 0 K within its space group, and searched its primitive cell for a lower electronic or magnetic state. Its Fermi surface is in r²SCAN, PBEsol, LAK (the meta-GGA of Lebeda, Aschebrock and Kümmel), HSE06 and r²SCAN with spin–orbit coupling, all from that structure and any moments, with no further search. Spin–orbit coupling is left out unless it's named. The interpolated bands were cut into sheets at a row of energies, for a thermal mean at 295 K, and Chambers's formula was summed over the electrons' semiclassical orbits on them, without magnetic breakdown. Except in any section on phonons, the scattering isn't calculated. Every state is assumed to have either the same mean free path λ or the same relaxation time, whose size then cancels from the weak-field Hall coefficient. In r²SCAN, PBEsol, LAK, HSE06 and r²SCAN with spin–orbit coupling the sheets are the program's coarser ones, since the run with the usual ones failed. The Hall tensors for assumed scattering in r²SCAN, PBEsol, LAK, HSE06 and r²SCAN with spin–orbit coupling, at 295 K, and any bands' parts of them, come instead from further runs, in which our own code summed the weak-field limit of Chambers's formula over the sheets' triangles, with no orbits. Those sheets were cut at the usual accuracy, though in LAK and HSE06 without the program's optional refinement.", "definitions": "The Hall tensor R is that of E = (R B) × J, and is negative for electrons. Its mean is a third of its trace. The Hall density is 1/|eR|, from that mean, and counts the carriers only for a single round pocket. ρλ is the resistivity times an equal path, and its mean is that of the mean conductivity. The Hall mobility is the size of the mean R over the mean resistivity, so in an anisotropic metal it mixes directions. It's left out where the anisotropy is extreme, or puts it above the mobility for every choice of axes. The ballistic conductance is per area of the named plane. x lies along a, y in the plane of a and b, and z at right angles to both.", "tests": "Our tests, as shares of a Hall tensor's largest component (or of 0.5e-10 m³/C, if that is more), for assumed scattering: in the main method, finer meshes and sheets moved about 4,000 metals' tensors at 0 K by a median 0.3%, about one in 100 by over 10%, and the worst by 56%. Our own sum over the triangles stands in for the orbits where the usual sheets failed, where ρλ differs over tenfold between directions, or where the tensors at 0 and 295 K lie very far apart. In PBEsol, VASP with BoltzTraP2 repeated 131 cells of up to 8 atoms within a median 2.5% for equal paths and 5% for equal times, though a tenth were over about 20% off, and the worst 73%. The finer settings moved the mean transverse magnetoresistance at 100 T nm by a median 0.3% of itself and up to 20%, where it's over 0.001%. HSE06's k-mesh is twice as coarse as the others', and neither it nor the phonons' meshes were tested.", "lab_check": "Our Hall coefficients missed their lab check, which was fixed beforehand for equal paths. In 15 nonmagnetic compounds at room temperature, two of them silicides and none an aluminide, the main method's differed from the measured ones by a median 59%, with one sign wrong, and 5 of 14 elements' signs were wrong too. For equal times the compounds' differed by 57%, with no sign wrong. With the phonons' own scattering they differed by 39%, with no sign wrong, in the 14 that gave a value. Most of the measurements are of films or were read off figures, and three doubtful ones were left out. Other studies of three of our worst misses, which we looked for only afterwards, differ from those used by up to tenfold and lie nearer to ours, so these figures may overstate our errors up to twofold.", "series": ["Crystals in P-62m with 3 Al, 1+2 Ni and 3 X in the primitive cell: Hall coefficients", "Crystals in P-62m with 3 Al, 3 Y and 1+2 X in the primitive cell: Hall coefficients"], "doubts": ["Some of these results are doubtful; see the notes after them."], "with_the_phonons'_scattering": "Its phonons weren't calculated, so its stability is unchecked too.", "Hall_coefficient_at_295_K_for_assumed_scattering_1e-10_m3_C": {"r²SCAN": {"equal_mean_free_paths": {"field along a": 0.752, "field along c": -0.313, "mean": 0.397}, "equal_relaxation_times": {"field along a": 2.13, "field along c": 0.446, "mean": 1.57}}, "PBEsol": {"equal_mean_free_paths": {"field along a": 0.701, "field along c": 0.056, "mean": 0.486}, "equal_relaxation_times": {"field along a": 2.26, "field along c": 1.36, "mean": 1.96}}, "LAK": {"equal_mean_free_paths": {"field along a": 0.824, "field along c": -0.525, "mean": 0.374}, "equal_relaxation_times": {"field along a": 1.94, "field along c": 0.141, "mean": 1.34}}, "HSE06": {"equal_mean_free_paths": {"field along a": 0.587, "field along c": 1.17, "mean": 0.781}, "equal_relaxation_times": {"field along a": 1.88, "field along c": 1.08, "mean": 1.61}}, "r²SCAN with spin–orbit coupling": {"equal_mean_free_paths": {"field along a": 0.749, "field along c": -0.177, "mean": 0.441}, "equal_relaxation_times": {"field along a": 2.15, "field along c": 0.578, "mean": 1.63}}}, "its_mean_for_equal_paths": {"sign": "All 5 methods with a value have it positive, though they share that assumption.", "range_across_methods_1e-10_m3_C": 0.407, "as_percent_of_their_mean_size": 82.0}, "from_that_mean": {"r²SCAN": {"sign": "as of holes", "Hall_density_1e22_per_cm3": 15.7, "Hall_density_per_atom": 2.84, "Hall_mobility_for_each_nm_of_path_cm2_V_s": 0.321}, "PBEsol": {"sign": "as of holes", "Hall_density_1e22_per_cm3": 12.8, "Hall_density_per_atom": 2.32, "Hall_mobility_for_each_nm_of_path_cm2_V_s": 0.387}, "LAK": {"sign": "as of holes", "Hall_density_1e22_per_cm3": 16.7, "Hall_density_per_atom": 3.01, "Hall_mobility_for_each_nm_of_path_cm2_V_s": 0.304}, "HSE06": {"sign": "as of holes", "Hall_density_1e22_per_cm3": 7.99, "Hall_density_per_atom": 1.44, "Hall_mobility_for_each_nm_of_path_cm2_V_s": 0.638}, "r²SCAN with spin–orbit coupling": {"sign": "as of holes", "Hall_density_1e22_per_cm3": 14.2, "Hall_density_per_atom": 2.56, "Hall_mobility_for_each_nm_of_path_cm2_V_s": 0.354}}, "by_band_in_r²SCAN_for_equal_paths": {"about": "The bands near the Fermi level, upwards in energy, but for those with next to no part. Two that a screw axis sticks together on a face of the zone count as one.", "bands": [{"percent_of_the_conductivity": 7.0, "part_of_the_mean_Hall_coefficient_1e-10_m3_C": 0.618}, {"percent_of_the_conductivity": 21.0, "part_of_the_mean_Hall_coefficient_1e-10_m3_C": 0.546}, {"percent_of_the_conductivity": 26.7, "part_of_the_mean_Hall_coefficient_1e-10_m3_C": -0.1}, {"percent_of_the_conductivity": 19.9, "part_of_the_mean_Hall_coefficient_1e-10_m3_C": -0.15}, {"percent_of_the_conductivity": 24.8, "part_of_the_mean_Hall_coefficient_1e-10_m3_C": -0.3}, {"percent_of_the_conductivity": 0.6, "part_of_the_mean_Hall_coefficient_1e-10_m3_C": -0.217}]}, "magnetoresistance": {"about": "The rise of the resistivity in a field, in % and to no finer than 0.001, for equal paths. It depends only on the field times the path. A mean is over fields and currents along x, y and z. These values have no lab check.", "transverse_mean": {"r²SCAN": {"100 T nm": 2.2, "1000 T nm": 56.0}, "PBEsol": {"100 T nm": 2.0, "1000 T nm": 53.0}, "LAK": {"100 T nm": 2.4, "1000 T nm": 58.0}, "HSE06": {"100 T nm": 1.9, "1000 T nm": 50.0}, "r²SCAN with spin–orbit coupling": {"100 T nm": 2.2, "1000 T nm": 56.0}}, "longitudinal_mean": {"r²SCAN": {"100 T nm": 1.2, "1000 T nm": 26.0}, "PBEsol": {"100 T nm": 1.1, "1000 T nm": 25.0}, "LAK": {"100 T nm": 1.3, "1000 T nm": 27.0}, "HSE06": {"100 T nm": 0.93, "1000 T nm": 21.0}, "r²SCAN with spin–orbit coupling": {"100 T nm": 1.2, "1000 T nm": 26.0}}, "in_r²SCAN_at_100_T_nm": {"field along x": {"current along x": 1.7, "current along y": 4.1, "current along z": 1.2}, "field along y": {"current along x": 4.1, "current along y": 1.7, "current along z": 1.2}, "field along z": {"current along x": 1.3, "current along y": 1.3, "current along z": 0.18}}}, "Fermi_surface": {"r²SCAN": {"rho_lambda_1e-16_ohm_m2": {"along a": 17.7, "along c": 7.73, "mean": 12.4}, "mean_speed_1e5_m_s": 4.05, "ballistic_conductance_1e15_S_m2": {"(0001)": 0.773, "(10-10)": 0.446, "(11-20)": 0.453, "(10-11)": 0.734}}, "PBEsol": {"rho_lambda_1e-16_ohm_m2": {"along a": 18.1, "along c": 7.81, "mean": 12.6}, "mean_speed_1e5_m_s": 3.71, "ballistic_conductance_1e15_S_m2": {"(0001)": 0.772, "(10-10)": 0.444, "(11-20)": 0.449, "(10-11)": 0.724}}, "LAK": {"rho_lambda_1e-16_ohm_m2": {"along a": 17.8, "along c": 7.64, "mean": 12.3}, "mean_speed_1e5_m_s": 4.13, "ballistic_conductance_1e15_S_m2": {"(0001)": 0.778, "(10-10)": 0.444, "(11-20)": 0.453, "(10-11)": 0.74}}, "HSE06": {"rho_lambda_1e-16_ohm_m2": {"along a": 16.9, "along c": 7.89, "mean": 12.2}, "mean_speed_1e5_m_s": 5.29, "ballistic_conductance_1e15_S_m2": {"(0001)": 0.751, "(10-10)": 0.455, "(11-20)": 0.46, "(10-11)": 0.733}}, "r²SCAN with spin–orbit coupling": {"rho_lambda_1e-16_ohm_m2": {"along a": 17.9, "along c": 7.73, "mean": 12.4}, "mean_speed_1e5_m_s": 4.03, "ballistic_conductance_1e15_S_m2": {"(0001)": 0.772, "(10-10)": 0.444, "(11-20)": 0.45, "(10-11)": 0.732}}}, "at_0_K": {"Hall_coefficient_1e-10_m3_C": {"r²SCAN": {"equal_mean_free_paths": {"field along a": 0.857, "field along c": -0.111, "mean": 0.534}, "equal_relaxation_times": {"field along a": 2.05, "field along c": 0.388, "mean": 1.5}}}, "largest_change_of_a_component_with_finer_meshes_and_sheets_in_r²SCAN": {"equal_mean_free_paths": {"1e-10_m3_C": 0.039, "percent_of_the_largest_component": 4.5}, "equal_relaxation_times": {"1e-10_m3_C": 0.015, "percent_of_the_largest_component": 0.7}}}, "copper_calculated_likewise": {"Hall_coefficient_at_295_K_1e-10_m3_C": {"with_the_phonons'_scattering": {"r²SCAN": -0.399, "PBEsol": -0.389, "RPBE": -0.477}, "equal_mean_free_paths": {"r²SCAN": -0.357, "PBEsol": -0.358, "LAK": -0.35, "HSE06": -0.375}, "equal_relaxation_times": {"r²SCAN": -0.452, "PBEsol": -0.453, "LAK": -0.444, "HSE06": -0.472}}, "transverse_magnetoresistance_at_100_T_nm_percent": {"r²SCAN": 0.027, "PBEsol": 0.027, "LAK": 0.027, "HSE06": 0.028}}, "structure_in_r²SCAN": {"conventional_cell": {"lengths_A": [6.9687, 6.9687, 3.863], "angles_deg": [90.0, 90.0, 120.0]}, "primitive_vectors_A": [[6.9687, 0.0, 0.0], [-3.4844, 6.0351, 0.0], [0.0, 0.0, 3.863]], "fractional_sites": [["Y", 0.4172, 0.0, 0.0], ["Y", 0.0, 0.4172, 0.0], ["Y", 0.5828, 0.5828, 0.0], ["Ni", 0.0, 0.0, 0.0], ["Ni", 0.3333, 0.6667, 0.5], ["Ni", 0.6667, 0.3333, 0.5], ["Al", 0.7667, 0.0, 0.5], ["Al", 0.0, 0.7667, 0.5], ["Al", 0.2333, 0.2333, 0.5]]}, "notes_on_the_results": {"doubts": ["In HSE06 the program warned of a possible lower state, with a gap or unpaired spins, though true metals can get that warning too. None was searched for.", "For a field along at least one axis, the Hall coefficient's sign depends on the scattering.", "In r²SCAN its bands' parts of the mean Hall coefficient for equal paths nearly cancel, so unequal scattering could change even its sign.", "In r²SCAN its ρλ differs 2.3-fold between directions, so a polycrystal's Hall coefficient can lie far from this mean.", "In r²SCAN and PBEsol the Hall tensor's terms change sharply with energy, which our row of energies may not resolve, so at 295 K it may be 10% off or more."]}, "run_times": ["r²SCAN relaxation of the crystal, with a search for lower electronic states, in our DFT code (9 atoms): 76 s on 32 vCPUs (AMD EPYC).", "r²SCAN Fermi sheets at 295 K, with their orbits in a magnetic field, in our DFT code, in which at least one calculation stopped for want of memory: 70 s on 16 vCPUs (AMD EPYC).", "r²SCAN Fermi sheets at 295 K, with their orbits in a magnetic field, in our DFT code (9 atoms): 55 s on 16 vCPUs (AMD EPYC).", "r²SCAN Fermi sheets at 0 K, with their orbits in a magnetic field, in our DFT code, 2 runs (9 atoms): 54 s each on 16 vCPUs (Intel Xeon).", "PBEsol Fermi sheets at 295 K, with their orbits in a magnetic field, in our DFT code, in which at least one calculation stopped for want of memory: 74 s on 16 vCPUs (Intel Xeon).", "PBEsol Fermi sheets at 295 K, with their orbits in a magnetic field, in our DFT code (9 atoms): 47 s on 16 vCPUs (Intel Xeon).", "LAK Fermi sheets at 295 K, with their orbits in a magnetic field, in our DFT code, in which at least one calculation stopped for want of memory: 88 s on 16 vCPUs (AMD EPYC).", "LAK Fermi sheets at 295 K, with their orbits in a magnetic field, in our DFT code (9 atoms): 81 s on 16 vCPUs (Intel Xeon).", "HSE06 Fermi sheets at 295 K, with their orbits in a magnetic field, in our DFT code, in which at least one calculation stopped for want of memory: 111 s on 16 vCPUs (AMD EPYC).", "HSE06 Fermi sheets at 295 K, with their orbits in a magnetic field, in our DFT code (9 atoms): 146 s on 16 vCPUs (Intel Xeon).", "r²SCAN with spin–orbit coupling Fermi sheets at 295 K, with their orbits in a magnetic field, in our DFT code, in which at least one calculation stopped for want of memory: 230 s on 16 vCPUs (Intel Xeon).", "r²SCAN with spin–orbit coupling Fermi sheets at 295 K, with their orbits in a magnetic field, in our DFT code (9 atoms): 114 s on 16 vCPUs (Intel Xeon).", "r²SCAN Fermi sheets at 295 K, for the sum over their triangles, in our DFT code (9 atoms): 139 s on 16 vCPUs (AMD EPYC).", "PBEsol Fermi sheets at 295 K, for the sum over their triangles, in our DFT code, 2 runs (9 atoms): 23 to 315 s each on 16 vCPUs (AMD EPYC, Intel Xeon).", "LAK Fermi sheets at 295 K, for the sum over their triangles, in our DFT code (9 atoms): 28 s on 16 vCPUs (AMD EPYC).", "HSE06 Fermi sheets at 295 K, for the sum over their triangles, in our DFT code (9 atoms): 61 s on 16 vCPUs (AMD EPYC).", "r²SCAN with spin–orbit coupling Fermi sheets at 295 K, for the sum over their triangles, in our DFT code, 2 runs (9 atoms): 78 to 667 s each on 16 vCPUs (AMD EPYC)."]}